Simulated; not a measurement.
{"formula": "Nb2Te6I", "space_group": "P2_1/c", "property": "orbital make-up of the electronic states", "method": {"name": "r²SCAN+rVV10, with Löwdin's projections of the states", "program": "our DFT code", "known_error": "In our tests on 61 crystals, our DFT code and VASP agreed within 0.05 eV on a centre and 1 point on a share nine times in ten, but another choice of orbitals often changes a share by 10 to 60% of itself, and typically moves a centre by 0.1 eV, or by 0.3 for an early metal's d and 0.7 for a metal's p."}, "notes": ["Our DFT code projects the states on free atoms' orbitals, made orthogonal by Löwdin's method, and our own script averages over energy, so counts and shares are approximate.", "A shell's centre is the mean energy of the middle 80% of its filled states, over all its element's atoms, and its marks are the means around their 10% and 90% points. Its count includes its share of the bonds, so a formally empty shell has one too.", "Energies are from the valence-band top, and states are counted down to −17 eV. A shell may have gaps between its marks, so its centre is a mean and needn't be a level. Weight in a distant band can pull a mark far out, and the centre too.", "The shares of the highest filled and the lowest empty state are means over any states that are degenerate with them. Those within 0.3 eV can differ, since a flatter band nearby can outweigh that state.", "The rest of the states lies in shells that aren't named, such as most elements' outer s, or in no orbital, as between the atoms. Most metals' empty p shells aren't projected on, so their neighbours' counts and shares take in part of that weight.", "These states are calculated without spin–orbit coupling, which would split I 5p and Te 5p.", "The remaining notes are on the crystal's structure and ground state.", "Without spin–orbit coupling, a narrow gap in r²SCAN+rVV10 of a compound of Sb, Te, Hg or Tl can be too wide as well as too narrow."], "caution": "The crystal's structure or ground state is in some doubt; see the notes after the results.", "values": {"filled_shells": {"Nb 4d": {"electrons_per_atom": 4.3, "centre_eV": -2.29, "lower_mark_eV": null, "upper_mark_eV": -0.5}, "Te 5s": {"electrons_per_atom": 1.8, "centre_eV": -11.11, "lower_mark_eV": -12.9, "upper_mark_eV": -6.9}, "Te 5p": {"electrons_per_atom": 4.1, "centre_eV": -2.82, "lower_mark_eV": -5.2, "upper_mark_eV": -0.8}, "I 5p": {"electrons_per_atom": 5.3, "centre_eV": -2.53, "lower_mark_eV": -4.5, "upper_mark_eV": -0.8}}, "shares_within_0.3_eV_of_the_valence_band_top_percent": {"Nb 4d": 42, "Te 5p": 42, "I 5p": 12, "Te 5s": 1, "the rest": 2}, "shares_within_0.3_eV_of_the_conduction_band_bottom_percent": {"Te 5p": 52, "Nb 4d": 40, "I 5p": 3, "Te 5s": 1, "the rest": 4}, "shares_of_the_highest_filled_state_percent": {"Nb 4d": 64, "Te 5p": 29, "I 5p": 2, "Te 5s": 2, "the rest": 3}, "shares_of_the_lowest_empty_state_percent": {"Te 5p": 58, "Nb 4d": 34, "I 5p": 3, "Te 5s": 1, "the rest": 5}}, "structure": {"cell": {"a": 9.26, "b": 13.567, "c": 9.673, "beta": 112.33}, "sites": [["Nb", "4e", 0.0244, 0.0247, 0.3686], ["Nb", "4e", 0.3252, 0.5073, 0.3711], ["Te", "4e", 0.0454, 0.0675, 0.9119], ["Te", "4e", 0.1249, 0.6909, 0.2729], ["Te", "4e", 0.1506, 0.1424, 0.6416], ["Te", "4e", 0.2585, 0.6018, 0.0889], ["Te", "4e", 0.4161, 0.5897, 0.6623], ["Te", "4e", 0.4564, 0.1662, 0.0311], ["I", "4e", 0.313, 0.0837, 0.3463]], "relaxed_in": "r²SCAN+rVV10", "starting_structure": "a calculated one from the Materials Project"}, "ground_state": {"method": "r²SCAN+rVV10", "program": "our DFT code", "energy_above_hull_meV_per_atom": 0, "magnetic_order": "none"}, "notes_on_the_results": {"notes": ["Part of Nb 4d lies far down, among the s bands, which pull its lower mark down to −7.0 eV, so that isn't given as a value.", "The remaining notes are on the crystal's structure and ground state.", "The ground state's band edges weren't searched for again with spin–orbit coupling, so its gap with that may be too wide."]}, "run_times": {"this_property": ["Our DFT code, r²SCAN+rVV10 single point with density of states (36 atoms, 48 k-points, 196-point k-mesh for the density of states): 17 min on 16 vCPUs (Intel Xeon)."]}}